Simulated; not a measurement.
{"formula": "Ba2Pt5Ag5", "space_group": "Pmmm", "property": "electric field gradients and quadrupole couplings", "method": {"name": "r²SCAN", "program": "dft", "known_error": "These runs use's own PAW data, which differ from the ground state's."}, "notes": ["The gradients are for atoms at rest. Vzz is the tensor's principal value of largest size. A coupling is the size of eQVzz/h, for the isotope's tabulated quadrupole moment Q (Stone, IAEA, INDC(NDS)-0833, 2021). A site's number counts its element's sites in the structure's order.", "Spin–orbit coupling is left out, which can move the gradients at and beside Pt. In our tests it moved some heavy elements' by next to nothing, and Bi's in Bi₂Se₃ by over half."], "caution": "Some of these results are doubtful; see the notes after them.", "values": {"sites": {"Ba1": {"Vzz_1e21_V_per_m2": -5.08, "asymmetry": 0.76, "isotope": "137Ba", "quadrupole_coupling_size_MHz": 29.0, "highest_NQR_line_MHz": 15.8}, "Ba2": {"Vzz_1e21_V_per_m2": 2.79, "asymmetry": 0.03, "isotope": "137Ba", "quadrupole_coupling_size_MHz": 15.9, "highest_NQR_line_MHz": 7.96}, "Pt1": {"Vzz_1e21_V_per_m2": -20.0, "asymmetry": 0.7, "Vzz_axis": "along c"}, "Pt2": {"Vzz_1e21_V_per_m2": -21.6, "asymmetry": 0.7, "Vzz_axis": "at 55° to its shortest bond (to Ag)"}, "Ag1": {"Vzz_1e21_V_per_m2": -14.9, "asymmetry": 0.3}, "Ag2": {"Vzz_1e21_V_per_m2": -14.5, "asymmetry": 0.02}, "Ag3": {"Vzz_1e21_V_per_m2": -15.0, "asymmetry": 0.41}}}, "structure": {"cell": {"a": 4.495, "b": 5.619, "c": 9.754}, "sites": [["Ba", "1a", 0, 0, 0], ["Ba", "1g", 0, 0.5, 0.5], ["Pt", "1d", 0.5, 0, 0.5], ["Pt", "4v", 0.5, 0.251, 0.2548], ["Ag", "1f", 0.5, 0.5, 0], ["Ag", "2q", 0, 0, 0.3329], ["Ag", "2r", 0, 0.5, 0.1725]], "relaxed_in": "r²SCAN", "starting_structure": "a calculated one from the Alexandria database"}, "ground_state": {"method": "r²SCAN", "program": "dft", "energy_above_hull_meV_per_atom": 28, "magnetic_order": "none"}, "notes_on_the_results": {"notes": ["By Löwdin's projections in the DFT code, Pt1's d orbitals hold 9.14 electrons, and dxy + dx²−y² − (dxz + dyz)/2 − dz² is +0.19, with z along the axis of Vzz; Pt2's d orbitals hold 9.19 electrons, and dxy + dx²−y² − (dxz + dyz)/2 − dz² is +0.16, with z along the axis of Vzz. These counts move charge from anions to cations, so they compare only between sites with like neighbours, and to about 0.03 electron. A positive imbalance makes Vzz more positive, but uneven p orbitals, which aren't counted, often outweigh it.", "The gradient at Pt1 and Pt2 is what is left of large parts that cancel.", "At Ba1, Ba2, Ag1, Ag2 and Ag3, a coarser mesh of k-points may change the gradient by up to a quarter, or by 0.04 × 10²¹ V/m² where it is small.", "We haven't compared a gradient at Pt1 and Pt2 with measurement, so the known error doesn't cover it."]}, "run_times": {"this_property": ["r²SCAN single point with electric field gradients (12 atoms, 770 k-points): 52 s on 4 vCPUs (Intel Xeon).", "r²SCAN single point with electric field gradients on a coarser k-mesh as a check (12 atoms, 360 k-points): 64 s on 4 vCPUs (Intel Xeon).", "r²SCAN single point (12 atoms, 360 k-points): 25 s on 16 vCPUs (Intel Xeon).", "Together these used 14 vCPU-minutes."]}}